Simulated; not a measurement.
{"series": "Ions by the loss of Br from NFₙBr, in the gas", "what_changes": "the number of F ligands, n", "about": "These values are gathered from the members' own records, and the series may have further members that aren't given here. A pair of members is compared in the methods that have both. The methods disagree on it if two put it in opposite orders, each by more than any stated margin, and it's otherwise too close to tell if one is within that margin. Signs are counted likewise. A percentage is null where the mean size is within the margin. Agreement between methods doesn't show that they're right.", "quantities": [{"quantity": "the threshold at 0 K of dissociative attachment, with the electron on what is lost, in eV", "methods_and_checks": ["A threshold is the least energy that an electron has to bring for the parts at rest, with no barrier or resonance calculated, and a negative one means that the step gives out energy. Single points in PySCF, in a triple-zeta basis with diffuse functions (quadruple zeta for CCSD(T)), on ωB97X-D3(BJ) structures, with a shared spin–orbit shift and, unless the value is vertical, zero-point energy. A member may never have been made. Each ion has the lowest form that any start reached. Other isomers weren't searched for, and may lie lower. Thresholds of attachment aren't checked against measurements."], "members": [{"member": "e⁻ + NBr → N + Br⁻", "ωB97M-V": -1.12, "PBE0-D3(BJ)": -0.9, "r²SCAN-D4": -0.91, "B2GP-PLYP-D3(BJ)": -1.2, "CCSD(T)": -1.24}, {"member": "e⁻ + NFBr → NF + Br⁻", "ωB97M-V": -1.82, "PBE0-D3(BJ)": -1.73, "r²SCAN-D4": -1.71, "B2GP-PLYP-D3(BJ)": -1.9, "CCSD(T)": -1.85}, {"member": "e⁻ + NF2Br → NF2 + Br⁻", "ωB97M-V": -2.3, "PBE0-D3(BJ)": -2.32, "r²SCAN-D4": -2.3, "B2GP-PLYP-D3(BJ)": -2.35, "CCSD(T)": -2.25}], "agreement": {"margin": 0.05, "all methods": {"on_each_member's_sign": {"agree": 3, "disagree": 0}, "on_each_pair's_order": {"agree": 3, "disagree": 0}}, "PBE0-D3(BJ) against ωB97M-V": {"on_each_member's_sign": {"agree": 3, "disagree": 0}, "on_each_pair's_order": {"agree": 3, "disagree": 0}, "mean_difference": 0.0967, "mean_absolute_difference_as_percent_of_the_mean_size": 6.3, "mean_absolute_difference_in_changes_between_members_as_percent_of_their_mean_size": 20.3}, "r²SCAN-D4 against ωB97M-V": {"on_each_member's_sign": {"agree": 3, "disagree": 0}, "on_each_pair's_order": {"agree": 3, "disagree": 0}, "mean_difference": 0.107, "mean_absolute_difference_as_percent_of_the_mean_size": 6.1, "mean_absolute_difference_in_changes_between_members_as_percent_of_their_mean_size": 17.8}, "B2GP-PLYP-D3(BJ) against ωB97M-V": {"on_each_member's_sign": {"agree": 3, "disagree": 0}, "on_each_pair's_order": {"agree": 3, "disagree": 0}, "mean_difference": -0.07, "mean_absolute_difference_as_percent_of_the_mean_size": 4.0, "mean_absolute_difference_in_changes_between_members_as_percent_of_their_mean_size": 2.5}, "CCSD(T) against ωB97M-V": {"on_each_member's_sign": {"agree": 3, "disagree": 0}, "on_each_pair's_order": {"agree": 3, "disagree": 0}, "mean_difference": -0.0333, "mean_absolute_difference_as_percent_of_the_mean_size": 3.8, "mean_absolute_difference_in_changes_between_members_as_percent_of_their_mean_size": 14.4}}}, {"quantity": "the threshold at 0 K of dissociative ionisation, in eV", "methods_and_checks": ["A threshold is the least energy that an electron has to bring for the parts at rest, with no barrier or resonance calculated, and a negative one means that the step gives out energy. Single points in PySCF, in a triple-zeta basis with diffuse functions (quadruple zeta for CCSD(T)), on ωB97X-D3(BJ) structures, with a shared spin–orbit shift and, unless the value is vertical, zero-point energy. A member may never have been made. Each ion has the lowest form that any start reached. Other isomers weren't searched for, and may lie lower. The check that follows covers only the members that are marked as within it. On 16 measured thresholds of dissociative ionisation (of halomethanes, three hydrides and three carbonyls), ωB97M-V is off by a mean of 0.25 eV (2.1%), which passes the limit of 3% that was set beforehand, as do its trends."], "members": [{"member": "e⁻ + NBr → N⁺ + Br + 2 e⁻", "ωB97M-V": 16.64, "PBE0-D3(BJ)": 17.06, "r²SCAN-D4": 17.22, "B2GP-PLYP-D3(BJ)": 16.54, "CCSD(T)": 16.52}, {"member": "e⁻ + NFBr → NF⁺ + Br + 2 e⁻", "ωB97M-V": 13.61, "PBE0-D3(BJ)": 13.92, "r²SCAN-D4": 14.08, "B2GP-PLYP-D3(BJ)": 13.64, "CCSD(T)": 13.61}, {"member": "e⁻ + NF2Br → NF2⁺ + Br + 2 e⁻", "ωB97M-V": 12.47, "PBE0-D3(BJ)": 12.65, "r²SCAN-D4": 12.73, "B2GP-PLYP-D3(BJ)": 12.57, "CCSD(T)": 12.58}], "agreement": {"margin": 0.05, "all methods": {"on_each_member's_sign": {"agree": 3, "disagree": 0}, "on_each_pair's_order": {"agree": 3, "disagree": 0}}, "PBE0-D3(BJ) against ωB97M-V": {"on_each_member's_sign": {"agree": 3, "disagree": 0}, "on_each_pair's_order": {"agree": 3, "disagree": 0}, "mean_difference": 0.303, "mean_absolute_difference_as_percent_of_the_mean_size": 2.1, "mean_absolute_difference_in_changes_between_members_as_percent_of_their_mean_size": 5.8}, "r²SCAN-D4 against ωB97M-V": {"on_each_member's_sign": {"agree": 3, "disagree": 0}, "on_each_pair's_order": {"agree": 3, "disagree": 0}, "mean_difference": 0.437, "mean_absolute_difference_as_percent_of_the_mean_size": 3.1, "mean_absolute_difference_in_changes_between_members_as_percent_of_their_mean_size": 7.7}, "B2GP-PLYP-D3(BJ) against ωB97M-V": {"on_each_member's_sign": {"agree": 3, "disagree": 0}, "on_each_pair's_order": {"agree": 3, "disagree": 0}, "mean_difference": 0.01, "mean_absolute_difference_as_percent_of_the_mean_size": 0.5, "mean_absolute_difference_in_changes_between_members_as_percent_of_their_mean_size": 4.8}, "CCSD(T) against ωB97M-V": {"on_each_member's_sign": {"agree": 3, "disagree": 0}, "on_each_pair's_order": {"agree": 3, "disagree": 0}, "mean_difference": -0.00333, "mean_absolute_difference_as_percent_of_the_mean_size": 0.5, "mean_absolute_difference_in_changes_between_members_as_percent_of_their_mean_size": 5.5}}}, {"quantity": "the threshold at 0 K of dissociative attachment, with the electron on what remains, in eV", "methods_and_checks": ["A threshold is the least energy that an electron has to bring for the parts at rest, with no barrier or resonance calculated, and a negative one means that the step gives out energy. Single points in PySCF, in a triple-zeta basis with diffuse functions (quadruple zeta for CCSD(T)), on ωB97X-D3(BJ) structures, with a shared spin–orbit shift and, unless the value is vertical, zero-point energy. A member may never have been made. Each ion has the lowest form that any start reached. Other isomers weren't searched for, and may lie lower. Thresholds of attachment aren't checked against measurements."], "members": [{"member": "e⁻ + NFBr → NF⁻ + Br", "ωB97M-V": 1.16, "PBE0-D3(BJ)": 1.45, "r²SCAN-D4": 1.53, "B2GP-PLYP-D3(BJ)": 1.18, "CCSD(T)": 1.21}, {"member": "e⁻ + NF2Br → NF2⁻ + Br", "ωB97M-V": -0.16, "PBE0-D3(BJ)": 0.12, "r²SCAN-D4": 0.21, "B2GP-PLYP-D3(BJ)": -0.16, "CCSD(T)": -0.07}], "agreement": {"margin": 0.05, "all methods": {"on_each_member's_sign": {"agree": 1, "disagree": 1}, "on_each_pair's_order": {"agree": 1, "disagree": 0}}, "PBE0-D3(BJ) against ωB97M-V": {"on_each_member's_sign": {"agree": 1, "disagree": 1}, "on_each_pair's_order": {"agree": 1, "disagree": 0}, "mean_difference": 0.285, "mean_absolute_difference_as_percent_of_the_mean_size": 43.2, "mean_absolute_difference_in_changes_between_members_as_percent_of_their_mean_size": 0.8}, "r²SCAN-D4 against ωB97M-V": {"on_each_member's_sign": {"agree": 1, "disagree": 1}, "on_each_pair's_order": {"agree": 1, "disagree": 0}, "mean_difference": 0.37, "mean_absolute_difference_as_percent_of_the_mean_size": 56.1, "mean_absolute_difference_in_changes_between_members_as_percent_of_their_mean_size": 0.0}, "B2GP-PLYP-D3(BJ) against ωB97M-V": {"on_each_member's_sign": {"agree": 2, "disagree": 0}, "on_each_pair's_order": {"agree": 1, "disagree": 0}, "mean_difference": 0.01, "mean_absolute_difference_as_percent_of_the_mean_size": 1.5, "mean_absolute_difference_in_changes_between_members_as_percent_of_their_mean_size": 1.5}, "CCSD(T) against ωB97M-V": {"on_each_member's_sign": {"agree": 2, "disagree": 0}, "on_each_pair's_order": {"agree": 1, "disagree": 0}, "mean_difference": 0.07, "mean_absolute_difference_as_percent_of_the_mean_size": 10.6, "mean_absolute_difference_in_changes_between_members_as_percent_of_their_mean_size": 3.0}}}]}